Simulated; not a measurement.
{"formula": "MgCd3Se4", "space_group": "P-43m", "property": "point defect", "of": {"defect": "In on Cd's site"}, "method": {"name": "r²SCAN+rVV10 supercell at one k-point, searched from several starting structures in PBEsol, corrected for its size, and set against HSE06's band edges", "program": "VASP 6.6.1, with our DFT code for the band edges and the permittivity, and pydefect 0.10.1 for the correction", "known_error": "Twenty donors' levels were 0.15 eV from measured ones on average, but the seven deeper than 0.1 eV were 0.4 off and the worst 1.4; formation energies were 0.5 eV off for Schottky and Frenkel pairs, nearly all in halides, and a like calculation of neutral oxygen vacancies was 0.8 eV off."}, "notes": ["Charges from +1 to −1 were calculated, in a supercell of 48 atoms whose images lie 10.5 Å apart. There, at one mean-value k-point, away from Γ, VASP relaxed nine defect structures with PBEsol, and then, with r²SCAN+rVV10, the best at each charge that the defect held. A relaxation stops, often at its first step in the second functional, once it is predicted to gain under 4 meV more in the first or 8 meV in the second, and that gain is counted. One that runs out of steps may have up to 50 meV left. The size correction (after Kumagai and Oba) uses a static permittivity of 8.8.", "Only the nearest neighbours are listed, so longer bonds may be left out.", "The remaining notes are on the crystal's structure and ground state.", "The gap in r²SCAN+rVV10 is typically 20 to 30% too narrow, by our tests."], "caution": "Some of these results are doubtful; see the notes after them.", "structure": {"cell": {"a": 6.057}, "sites": [["Mg", "1a", 0, 0, 0], ["Cd", "3c", 0, 0.5, 0.5], ["Se", "4e", 0.2446, 0.2446, 0.2446]], "relaxed_in": "r²SCAN+rVV10", "starting_structure": "a calculated one from the Open Quantum Materials Database"}, "values": {"host_band_gap_eV": 2.04, "stable_charges": [1, 0], "transition_levels": [{"charges": "+1/0", "above_valence_band_eV": 2.01, "below_conduction_band_eV": 0.02, "kind": "shallow donor"}], "formation_energy_with_fermi_level_at_valence_band_top_eV": {"+1": -1.4, "0": 0.61}, "formation_energy_with_fermi_level_in_mid_gap_eV": -0.39, "growth_for_these_energies": {"favours_the_defect": "most", "chemical_potentials_from_elements_at_0_K_eV": {"In": 0.0, "Cd": -0.14}, "in_equilibrium_with": ["the phases into which the crystal would decompose, in its place", "solid MgSe from the Materials Project", "solid InSe from the Materials Project"]}}, "ground_state": {"method": "r²SCAN+rVV10", "program": "our DFT code", "energy_above_hull_meV_per_atom": 8, "magnetic_order": "none"}, "notes_on_the_results": {"notes": ["Aligned by the mean electrostatic potential, HSE06's valence-band top lies 0.28 eV below r²SCAN+rVV10's, and its conduction-band bottom 0.21 eV above r²SCAN+rVV10's, whose gap is 1.54 eV with the supercell's settings. Unless it is said below, a deep level stays put while those edges move, so its depth changes by that edge's shift.", "The level (+1/0) is shallow: no deeper state of its electron was found by a search that began in PBEsol, and a hydrogen-like model with a calculated band mass of 0.15 free-electron masses binds it by roughly 0.025 eV.", "At a charge of +1, it has 4 Se at 2.59 Å, where Cd had 4 Se at 2.64 Å.", "These energies put the crystal 8 meV per atom above its competing phases of other formulas, which is within the functional's error, so it is taken as level with them, which narrows the chemical potentials' range or fixes them.", "With the Fermi level at the valence-band top, the formation energy is 3.63 eV at a charge of −1. By these runs that charge is never stable, and in a larger cell the defect may not keep it.", "With the Fermi level less than 1.40 eV above the valence-band top its energy is below zero, so it would form until it had pushed the Fermi level back."]}, "run_times": {"this_property": ["Our DFT code, r²SCAN single point, 2 runs (8 atoms): 5 s (54 k-points) and 8 s (256 k-points) on 4 vCPUs.", "Our DFT code, r²SCAN single point with band energies, 3 runs (8 atoms): from 3 s (54 k-points, bands at 2 k-points) to 10 s (5×5×5 k-mesh, bands at 4 k-points) on 4 vCPUs, summing to 23 s.", "Our DFT code, HSE06 single point (8 atoms, 54 k-points): 14 s on 16 vCPUs (AMD EPYC).", "Our DFT code, r²SCAN DFPT Γ-point phonons, permittivity and Born charges with their ground state (8 atoms, 5×5×5 k-mesh, further k-points of its own for the field's response): 40 s on 16 vCPUs (AMD EPYC).", "pydefect, finite-size charge corrections, 13 runs: 2 to 3 s each on 4 vCPUs (AMD EPYC), summing to 34 s.", "Its runs, timed or not, include those on the perfect crystal, and any on an element, but not those behind its hull of competing phases."]}}